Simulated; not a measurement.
{"material": "amorphous Hf₆₂Zr₁₆Al₁₁La₁₁ oxide", "family": "amorphous high-κ oxides", "design": {"base": "Hf", "second": "Al", "second_percent": 11, "third": "La", "third_percent": 11, "fourth": "Zr", "fourth_percent": 16, "nitrogen": 0}, "nominal_atomic_percent": {"Al": 3.81, "Hf": 21.45, "La": 3.81, "O": 65.4, "Zr": 5.54}, "method": "One cell of this glass, which learned potentials quenched from the melt and DFT then relaxed. One cell's values scatter about the glass's. Springs kept the hot anions from pairing. So fast a quench leaves more disorder than a real glass has, and the composition may really crystallise or unmix. VASP then calculated the cells in r²SCAN+rVV10 at one k-point, without spin. A cell counts as relaxed if no force is over 0.15 eV/Å. A learned potential proposes how the ions follow a strain or a field, and directions in which it slides are pinned. That can leave one cell's modulus a fifth too high. The moduli are Voigt's averages, an upper bound. Neighbours are counted within 1.32 times the cation's usual distance to its three nearest anions, and their means are over the cations. The mean bond length averages each kind of bond's median. The formation energy is from the elements' crystals and molecules, whose runs had their own cutoff and k-meshes, with no correction. The electrons' responses are plain r²SCAN's. The spectrum is of independent electrons on a finer mesh, with the empty bands raised by HSE06's shift. Tauc's line is fitted where α is 30,000 to 200,000 per cm, and no gap is given where it ends well below the cells' lowest transitions. The index is at 633 nm, from ε∞ in a finite field, with that spectrum's dispersion.", "check_against_measurements": {"summary": "Against measurements on dense films and bulk glasses of oxides and oxynitrides, this method's mean error, and its root-mean-square error in a change, were: density 1% low and 5% (45 cases); Young's modulus 18% low and 21% (29 cases); index 1% high and 3% (34 cases); dielectric constant κ 3% low and 37% (76 cases); Tauc gap 13% low and 23% (31 cases, and 1 with no value). Over amorphous materials of all sorts, they were 1% high and 2% for 50 bond lengths, and 1% high and 13% for 53 coordination numbers. No formation energy or thermal conductivity was compared.", "properties": {"density": {"bar": "met", "least_change_taken_as_resolved": "12%"}, "Young's modulus": {"bar": "missed, with an error in a change of 21% (23% among films), against a bar of 11% and 64% for predicting no change", "least_change_taken_as_resolved": "26%"}, "refractive index": {"bar": "missed, with an error in a change of 4.1% among films, against a bar of 3.5% and 19% for predicting no change", "least_change_taken_as_resolved": "7%"}, "dielectric constant κ": {"bar": "missed, with an error in a change of 37% (45% among films), against a bar of 15% and 90% for predicting no change", "least_change_taken_as_resolved": "57%"}, "Tauc gap": {"bar": "missed, with an error in a change of 23%, against a bar of 9% and 39% for predicting no change", "least_change_taken_as_resolved": "26%"}, "mean bond length": {"bar": "missed, with an error in a change of 2.7% among films, against a bar of 2% and 22% for predicting no change", "least_change_taken_as_resolved": "4%"}, "mean coordination number": {"bar": "missed, with an error in a change of 13% (15% among films), against a bar of 10% and 69% for predicting no change", "least_change_taken_as_resolved": "17%"}}}, "atoms_in_the_cell": {"Al": 4, "Hf": 22, "La": 4, "O": 68, "Zr": 6}, "density_g_per_cm3": 7.7, "youngs_modulus_gpa": 121.369, "mean_coordination": 6.389, "mean_bond_length_angstrom": 2.14, "formation_energy_ev_per_atom": -3.673, "static_dielectric_constant": 18.58, "refractive_index": 2.042, "tauc_gap_ev": 5.519, "bulk_modulus_gpa": 111.767, "shear_modulus_gpa": 46.007, "electronic_dielectric_constant": 4.054, "hse06_gap_between_levels_at_gamma_ev": 5.397, "failures": [], "structure_from_the_learned_potential": {"cubic_cell_side_angstrom": 11.075, "positions_angstrom": {"Al": [[1.097, 6.095, 2.348], [9.35, 6.002, 5.584], [2.595, 8.199, 8.066], [7.295, 0.715, 7.299]], "Hf": [[11.035, 3.572, 0.917], [6.417, 1.369, 1.824], [1.584, 4.115, 8.144], [11.059, 9.073, 6.094], [2.628, 9.128, 0.165], [0.304, 3.419, 4.828], [5.716, 5.446, 2.876], [1.759, 6.612, 5.229], [8.689, 0.721, 10.02], [10.919, 1.204, 7.413], [8.619, 3.929, 2.953], [4.841, 0.065, 9.769], [9.445, 0.287, 4.216], [6.567, 2.165, 4.886], [5.325, 3.226, 7.834], [1.043, 0.875, 10.469], [9.085, 6.454, 0.775], [7.26, 6.646, 8.156], [6.966, 4.213, 10.997], [5.445, 7.494, 0.424], [1.408, 6.258, 10.421], [10.609, 9.004, 9.681]], "La": [[3.17, 0.735, 6.533], [3.635, 3.475, 0.678], [4.534, 9.664, 3.306], [9.231, 3.867, 8.65]], "O": [[3.556, 4.196, 7.434], [4.75, 2.688, 5.754], [1.428, 1.96, 8.617], [8.998, 4.089, 0.761], [8.092, 1.901, 3.264], [0.63, 10.074, 0.33], [1.449, 4.899, 3.747], [8.956, 1.22, 7.969], [4.749, 9.411, 0.21], [10.922, 3.276, 7.122], [10.457, 7.05, 10.381], [1.563, 8.536, 9.488], [7.436, 7.834, 0.69], [10.149, 8.735, 7.835], [5.481, 1.005, 3.539], [0.292, 10.026, 4.249], [9.87, 10.677, 2.338], [0.216, 4.53, 9.741], [3.464, 7.124, 10.578], [7.277, 9.706, 3.149], [4.414, 1.587, 8.546], [10.265, 1.96, 10.782], [4.133, 7.411, 7.575], [3.759, 9.806, 8.294], [5.988, 5.276, 7.603], [3.664, 6.023, 4.969], [1.288, 7.493, 3.483], [9.591, 4.487, 4.713], [6.973, 2.514, 6.994], [5.107, 7.341, 2.451], [8.06, 5.654, 9.978], [5.327, 4.035, 9.744], [1.578, 2.291, 0.71], [7.663, 2.65, 9.973], [6.506, 3.305, 1.667], [8.084, 6.766, 4.654], [7.853, 0.719, 5.506], [9.81, 8.138, 1.802], [1.833, 8.237, 6.468], [5.354, 5.399, 0.834], [5.02, 1.253, 0.389], [10.49, 5.571, 1.959], [1.403, 7.525, 1.022], [2.845, 11.039, 10.425], [10.731, 0.024, 9.183], [3.677, 10.0, 5.376], [7.719, 0.373, 0.763], [0.949, 10.791, 6.786], [10.528, 1.54, 5.298], [1.633, 4.953, 1.022], [2.009, 6.296, 8.402], [5.856, 7.008, 9.574], [9.184, 9.682, 5.382], [8.825, 5.714, 7.249], [7.649, 5.615, 2.146], [8.929, 9.767, 10.477], [10.751, 7.047, 5.581], [10.593, 3.009, 2.819], [2.08, 2.448, 5.112], [6.852, 0.175, 9.073], [7.029, 8.3, 7.036], [6.857, 4.065, 4.174], [5.58, 8.387, 4.889], [5.797, 10.969, 6.714], [2.514, 9.703, 2.099], [1.434, 4.802, 6.151], [4.199, 4.094, 3.059], [2.785, 4.565, 9.876]], "Zr": [[5.038, 9.11, 6.709], [4.198, 5.85, 8.877], [3.376, 4.052, 4.947], [7.551, 8.566, 4.91], [0.486, 9.237, 2.422], [8.384, 9.564, 1.438]]}}, "structure_relaxed_by_dft": {"cubic_cell_side_angstrom": 11.032, "positions_angstrom": {"Al": [[1.041, 6.081, 2.349], [9.317, 6.002, 5.553], [2.591, 8.125, 8.037], [7.271, 0.684, 7.259]], "Hf": [[10.972, 3.537, 0.9], [6.404, 1.361, 1.845], [1.591, 4.078, 8.125], [0.012, 9.034, 6.04], [2.622, 9.091, 0.144], [0.305, 3.394, 4.807], [5.638, 5.429, 2.906], [1.781, 6.569, 5.191], [8.657, 0.723, 9.963], [10.882, 1.191, 7.361], [8.603, 3.963, 2.954], [4.843, 0.047, 9.76], [9.413, 0.286, 4.164], [6.558, 2.162, 4.878], [5.346, 3.206, 7.836], [1.045, 0.863, 10.407], [9.025, 6.451, 0.779], [7.239, 6.643, 8.141], [6.925, 4.209, 10.983], [5.412, 7.462, 0.44], [1.378, 6.226, 10.382], [10.568, 8.968, 9.619]], "La": [[3.184, 0.735, 6.561], [3.621, 3.421, 0.71], [4.508, 9.657, 3.29], [9.173, 3.858, 8.575]], "O": [[3.561, 4.153, 7.437], [4.757, 2.68, 5.77], [1.455, 1.941, 8.563], [8.939, 4.031, 0.775], [8.061, 1.919, 3.248], [0.626, 10.027, 0.299], [1.428, 4.903, 3.741], [8.927, 1.197, 7.914], [4.743, 9.392, 0.233], [10.898, 3.267, 7.085], [10.405, 7.022, 10.344], [1.551, 8.492, 9.436], [7.406, 7.821, 0.68], [10.098, 8.71, 7.772], [5.442, 1.013, 3.551], [0.27, 10.032, 4.213], [9.847, 10.664, 2.274], [0.196, 4.496, 9.707], [3.448, 7.123, 10.536], [7.259, 9.761, 3.13], [4.413, 1.58, 8.554], [10.221, 1.964, 10.684], [4.14, 7.351, 7.546], [3.776, 9.73, 8.297], [6.003, 5.228, 7.598], [3.715, 5.985, 4.907], [1.272, 7.487, 3.47], [9.559, 4.467, 4.728], [6.986, 2.498, 6.964], [5.086, 7.345, 2.453], [8.03, 5.639, 9.947], [5.283, 4.022, 9.741], [1.554, 2.25, 0.727], [7.604, 2.657, 9.899], [6.401, 3.286, 1.66], [8.084, 6.771, 4.586], [7.819, 0.68, 5.466], [9.77, 8.112, 1.798], [1.855, 8.185, 6.436], [5.279, 5.392, 0.852], [4.991, 1.229, 0.416], [10.38, 5.535, 2.01], [1.38, 7.496, 1.021], [2.836, 10.997, 10.358], [10.7, 0.01, 9.126], [3.649, 9.955, 5.366], [7.691, 0.39, 0.736], [0.962, 10.736, 6.752], [10.468, 1.533, 5.281], [1.569, 4.933, 1.03], [2.006, 6.264, 8.371], [5.843, 6.979, 9.555], [9.171, 9.649, 5.361], [8.791, 5.725, 7.213], [7.561, 5.577, 2.081], [8.889, 9.729, 10.415], [10.744, 7.003, 5.558], [10.558, 2.987, 2.822], [2.074, 2.41, 5.109], [6.834, 0.149, 9.024], [7.005, 8.282, 7.0], [6.826, 4.082, 4.16], [5.567, 8.356, 4.851], [5.745, 10.947, 6.682], [2.506, 9.68, 2.072], [1.489, 4.766, 6.123], [4.156, 4.041, 3.052], [2.756, 4.545, 9.867]], "Zr": [[5.013, 9.06, 6.673], [4.189, 5.804, 8.868], [3.374, 4.011, 4.96], [7.531, 8.567, 4.883], [0.486, 9.223, 2.387], [8.349, 9.548, 1.409]]}}, "run_times": ["melt and quench on the learned potential PET-MAD-S 1.6 (with VASP's single points, to correct its pressure), 6 runs (96 to 104 atoms): 5,576 to 10,430 s each on 4 vCPUs (AMD EPYC, Intel Xeon).", "r²SCAN+rVV10 relaxation in VASP, 6 runs (96 to 104 atoms): 263 to 2,512 s each on 16 vCPUs (AMD EPYC, Intel Xeon).", "r²SCAN response to a field in VASP, 4 runs (96 to 104 atoms): 1,051 to 4,422 s each on 16 vCPUs (AMD EPYC, Intel Xeon).", "r²SCAN+rVV10 force constants in VASP, 4 runs (96 to 104 atoms): 767 to 1,881 s each on 16 vCPUs (AMD EPYC).", "r²SCAN+rVV10 elastic constants in VASP, 6 runs (96 to 104 atoms): 904 to 2,522 s each on 16 vCPUs (AMD EPYC, Intel Xeon).", "HSE06 levels in VASP, 4 runs (96 to 104 atoms): 255 to 410 s each on 16 vCPUs (AMD EPYC, Intel Xeon).", "r²SCAN optical spectrum in VASP, 4 runs (96 to 104 atoms): 754 to 1,362 s each on 16 vCPUs (AMD EPYC)."]}